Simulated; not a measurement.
{"formula": "Ca2NiCu3", "space_group": "P6_3/mmc", "property": "relaxed structure and formation energy", "method": {"name": "r²SCAN", "program": "dft", "known_error": "On alloys and other crystals with few anions or none in our tests, it missed measured formation enthalpies by 0.05 eV per atom and volumes by 1.5% on average. Its competing phases and elements may have used any of our builds. Put on one zero, their energies agreed within 0.13 meV per atom in nine of ten, but about one magnetic run in fifty ended in another state."}, "notes": ["A learned potential took the relaxation's first steps, and DFT finished it. No distortion of lower symmetry was looked for, except any that an order of spins or orbitals brings, so the crystal may be unstable against one.", "The hull is built from a list of measured and predicted phases of these elements, in the same method. Most of those were relaxed by a learned potential and then loosely by DFT, which in a few left the potential's cell as it was.", "In our tests the cohesive energies of 22 transition metals missed by 0.4 eV per atom on average, and a compound carries its elements' errors in proportion.", "The states at the Fermi level are averaged over about 0.1 eV.", "The formation energy is relative to fcc Ca, ferromagnetic fcc Ni and fcc Cu.", "Our list of phases has no other structure of this formula, so none was compared."], "structure": {"cell": {"a": 5.17, "c": 8.571}, "sites": [["Ca", "4f", "1/3", "2/3", 0.0592], ["Ni", "2a", 0, 0, 0], ["Cu", "6h", 0.838, 0.676, 0.25]], "relaxed_in": "r²SCAN", "before_relaxation": {"source": "a calculated one from the Alexandria database", "space_group": "P6_3/mmc", "cell": {"a": 5.232, "c": 8.657}, "sites": [["Ca", "4f", "1/3", "2/3", 0.0595], ["Ni", "2a", 0, 0, 0], ["Cu", "6h", 0.837, 0.674, 0.25]]}}, "values": {"formation_energy_eV_per_atom": -0.078, "energy_above_hull_meV_per_atom": 36, "cohesive_energy_eV_per_atom": 3.49, "band_gap_eV": 0.0, "states_at_fermi_level_per_eV_per_atom": 0.52, "unenhanced_sommerfeld_coefficient_mJ_per_K2_per_mol_of_atoms": 1.23, "density_g_per_cm3": 5.51, "volume_Å3_per_atom": 16.53, "magnetic_order": "none", "dimensions_of_bonding": 3, "is_polar": false, "nearest_neighbours_Å": {"Cu–Cu": 2.51, "Ni–Cu": 2.59, "Ca–Ni": 3.03}, "neighbours": {"Ca": "3 Ni at 3.03 Å, 9 Cu at 3.06 Å and 4 Ca (3 at 3.15 and 1 at 3.27 Å)", "Ni": "6 Cu at 2.59 Å and 6 Ca at 3.03 Å [icosahedron]", "Cu": "4 Cu (2 at 2.51 and 2 at 2.66 Å), 2 Ni at 2.59 Å and 6 Ca at 3.06 Å [icosahedron]"}, "lowest_mixture_of_other_formulas": [{"formula": "CaCu5", "space_group": "P6/mmm", "share_of_atoms": 0.375, "formation_energy_eV_per_atom": -0.115, "structure_is_from": "the Materials Project"}, {"formula": "CaCu", "space_group": "P2_1/m", "share_of_atoms": 0.375, "formation_energy_eV_per_atom": -0.108, "structure_is_from": "the Materials Project"}, {"formula": "CaNi2", "space_group": "Fd-3m", "share_of_atoms": 0.25, "formation_energy_eV_per_atom": -0.121, "structure_is_from": "the Materials Project"}], "energy_above_that_mixture_meV_per_atom": 36}, "notes_on_the_results": {"notes": ["The relaxed crystal is itself among the listed phases, one from Alexandria.", "No lower state came from starting with parallel or opposed spins."]}, "run_times": {"relaxation_and_ground_state": ["The learned potential PET-OMat, first guess at the structure, which DFT may not use (12 atoms): 9 s on 4 vCPUs (AMD EPYC).", "r²SCAN single point, 8 runs (12 atoms): from 9 s (75 k-points, spin-polarised) to 25 s (600 k-points) on 4 vCPUs (AMD EPYC), summing to 2.3 min.", "r²SCAN single point, 3 runs (24 atoms, spin-polarised, light settings): from 17 s to 25 s (both of those: 96 k-points) on 16 vCPUs (AMD EPYC), summing to 66 s.", "r²SCAN relaxation, 2 runs (12 atoms): 10 s (245 k-points, 6 steps) and 14 s (600 k-points, 5 steps) on 16 vCPUs (AMD EPYC).", "r²SCAN single point with band energies (12 atoms, 320 k-points, bands at 125 k-points): 21 s on 16 vCPUs (Intel Xeon).", "Together these used 39 vCPU-minutes."]}}